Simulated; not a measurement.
{"material": "amorphous Ge₂₅Ag₂₀Sb₅Te₅₀", "family": "selector and phase-change alloys", "design": {"base": "Te", "second": "Ag", "second_percent": 20, "third": "Sb", "third_percent": 5, "fourth": "Ge", "fourth_percent": 25}, "nominal_atomic_percent": {"Ag": 20.0, "Ge": 25.0, "Sb": 5.0, "Te": 50.0}, "method": "One cell of this glass, which learned potentials quenched from the melt and DFT then relaxed. One cell's values scatter about the glass's. The melts were cooled under a load, which was chosen to bring six trial glasses near their measured densities. So fast a quench leaves more disorder than a real glass has, and the composition may really crystallise or unmix. VASP then calculated the cells in r²SCAN+rVV10 at one k-point, without spin. A cell counts as relaxed if no force is over 0.15 eV/Å. A learned potential proposes how the ions follow a strain or a field, and directions in which it slides are pinned. That can leave one cell's modulus a fifth too high. The moduli are Voigt's averages, an upper bound. Neighbours are counted within 0.4 Å of the sum of their covalent radii but not across four-membered rings, and their means are over the atoms. The mean bond length averages each kind of bond's median. The formation energy is from the elements' crystals and molecules, whose runs had their own cutoff and k-meshes, with no correction. The electrons' responses are plain r²SCAN's. The spectrum is of independent electrons on a finer mesh, with the empty bands raised by HSE06's shift. Tauc's line is fitted where α is 100,000 to 400,000 per cm. The index is at 1550 nm, from that spectrum alone. The index leaves out the defects' absorption, below the Tauc gap or under 0.25 eV in r²SCAN. A nearly gapless cell's index can be a fifth from the others'.", "check_against_measurements": {"summary": "Against measurements on chalcogenide films and glasses, this method's mean error, and its root-mean-square error in a change, were: density 3% low and 4% (32 cases, and 1 with no value); Young's modulus 14% low and 20% (32 cases); index 7% high and 11% (18 cases); dielectric constant κ 4% high and 24% (8 cases, and 2 with no value); Tauc gap 22% low and 29% (27 cases). Over amorphous materials of all sorts, they were 1% high and 2% for 50 bond lengths, and 1% high and 13% for 53 coordination numbers. Between like materials the Tauc gap did no better than predicting no change. There were too few cases to judge dielectric constant κ. No formation energy or thermal conductivity was compared.", "properties": {"density": {"bar": "met", "least_change_taken_as_resolved": "10%"}, "Young's modulus": {"bar": "missed, with an error in a change of 20%, against a bar of 13% and 44% for predicting no change", "least_change_taken_as_resolved": "22%"}, "refractive index": {"bar": "missed, with an error in a change of 11%, against a bar of 3.5% and 22% for predicting no change", "least_change_taken_as_resolved": "13%"}, "mean bond length": {"bar": "missed, with an error in a change of 2.7% among films, against a bar of 2% and 22% for predicting no change", "least_change_taken_as_resolved": "4%"}, "mean coordination number": {"bar": "missed, with an error in a change of 13% (15% among films), against a bar of 10% and 69% for predicting no change", "least_change_taken_as_resolved": "17%"}}, "failed": {"Tauc gap, between like materials": "an error in a change of 29%, against a bar of 9% and 24% for predicting no change"}}, "atoms_in_the_cell": {"Ag": 21, "Ge": 26, "Sb": 5, "Te": 52}, "density_g_per_cm3": 6.26, "youngs_modulus_gpa": 33.128, "mean_coordination": 3.846, "mean_bond_length_angstrom": 2.798, "formation_energy_ev_per_atom": 0.033, "bulk_modulus_gpa": 27.499, "shear_modulus_gpa": 12.749, "failures": [], "structure_from_the_learned_potential": {"cubic_cell_side_angstrom": 14.302, "positions_angstrom": {"Ag": [[1.073, 7.018, 12.608], [9.594, 13.896, 8.131], [11.286, 1.854, 8.7], [8.436, 11.589, 5.813], [3.557, 5.714, 8.649], [4.024, 12.093, 7.749], [7.779, 11.617, 8.802], [8.235, 4.253, 3.09], [0.98, 4.62, 14.109], [12.785, 3.274, 0.246], [14.264, 1.763, 2.395], [13.398, 10.724, 7.087], [11.41, 11.591, 5.265], [11.67, 6.645, 0.994], [4.326, 9.132, 1.498], [7.917, 5.602, 5.584], [3.093, 0.833, 1.145], [6.927, 1.692, 3.402], [5.813, 1.564, 6.253], [3.161, 2.941, 13.461], [2.542, 1.439, 10.519]], "Ge": [[12.749, 3.104, 6.436], [6.36, 12.942, 2.146], [0.568, 3.029, 7.932], [13.196, 13.419, 6.067], [6.669, 8.708, 11.156], [7.817, 6.903, 9.882], [5.661, 0.464, 0.521], [5.906, 1.29, 9.006], [0.371, 7.506, 4.228], [13.78, 12.434, 1.455], [10.629, 7.708, 3.056], [13.194, 10.322, 2.531], [8.785, 4.167, 8.029], [4.574, 4.675, 0.363], [2.365, 14.042, 7.2], [6.643, 14.166, 12.509], [7.081, 9.626, 4.704], [6.649, 8.303, 6.756], [12.447, 4.524, 4.378], [7.246, 3.853, 11.702], [12.87, 10.994, 10.414], [4.601, 12.801, 3.915], [2.668, 8.103, 9.246], [8.965, 5.566, 13.833], [10.78, 8.264, 11.933], [1.09, 10.846, 10.434]], "Sb": [[3.555, 12.743, 13.559], [3.643, 6.704, 3.885], [12.83, 12.73, 13.279], [10.053, 0.626, 1.358], [9.302, 14.102, 11.753]], "Te": [[3.218, 2.227, 7.797], [5.602, 9.593, 8.777], [10.353, 11.347, 7.781], [6.072, 11.374, 12.829], [2.932, 6.729, 0.74], [9.742, 5.626, 11.139], [2.206, 10.64, 0.474], [5.419, 4.625, 2.851], [1.697, 13.213, 11.45], [11.238, 0.96, 6.026], [4.438, 9.644, 4.249], [6.322, 5.997, 13.157], [9.466, 8.152, 14.268], [7.999, 7.383, 3.41], [8.527, 13.626, 3.475], [0.367, 10.203, 4.683], [12.418, 8.816, 8.901], [0.805, 1.636, 14.027], [1.899, 12.708, 2.489], [8.529, 1.702, 9.517], [5.127, 2.042, 11.579], [12.925, 9.909, 12.895], [12.488, 0.944, 10.923], [5.15, 6.134, 6.33], [12.877, 5.671, 13.005], [14.036, 8.053, 1.62], [0.371, 3.204, 10.654], [7.509, 2.384, 0.642], [12.13, 7.031, 5.248], [2.692, 9.187, 11.721], [6.77, 10.509, 1.092], [0.123, 7.036, 9.648], [10.628, 10.368, 2.956], [11.583, 4.596, 8.211], [1.896, 10.391, 7.959], [12.402, 14.059, 2.913], [2.27, 4.062, 4.947], [4.227, 1.179, 3.721], [1.017, 5.599, 7.118], [2.605, 4.949, 11.177], [10.69, 2.122, 12.772], [0.371, 4.481, 2.946], [5.755, 13.095, 10.011], [8.25, 2.864, 5.726], [8.966, 10.167, 11.122], [10.9, 4.089, 2.294], [14.293, 13.899, 8.487], [6.228, 4.837, 9.353], [10.053, 12.492, 14.172], [8.994, 7.39, 7.565], [1.007, 0.322, 4.909], [6.041, 13.017, 6.161]]}}, "structure_relaxed_by_dft": {"cubic_cell_side_angstrom": 14.46, "positions_angstrom": {"Ag": [[0.855, 7.141, 12.588], [9.729, 14.025, 8.353], [11.419, 1.862, 8.908], [8.779, 11.584, 5.456], [3.321, 5.701, 8.504], [4.183, 12.41, 7.855], [7.897, 11.828, 9.282], [8.382, 4.032, 3.067], [1.117, 4.579, 13.846], [13.113, 3.434, 0.365], [14.413, 1.644, 2.453], [13.814, 10.986, 7.097], [11.642, 11.769, 5.493], [11.765, 6.733, 1.078], [4.183, 9.177, 1.764], [7.904, 5.61, 5.473], [2.913, 0.781, 1.525], [6.823, 1.61, 3.43], [6.091, 1.406, 6.364], [3.359, 2.736, 13.954], [2.511, 1.528, 10.644]], "Ge": [[12.878, 3.103, 6.512], [6.536, 12.994, 2.033], [0.516, 2.914, 8.066], [13.427, 13.571, 6.37], [6.779, 8.744, 11.261], [7.874, 6.965, 9.895], [5.535, 0.536, 0.644], [5.901, 1.304, 9.126], [0.348, 7.544, 4.219], [13.856, 12.504, 1.492], [10.645, 7.811, 3.094], [13.376, 10.351, 2.579], [8.808, 4.278, 8.049], [4.695, 4.651, 0.427], [2.521, 14.342, 7.239], [6.502, 0.065, 12.709], [7.125, 9.733, 4.764], [6.641, 8.39, 6.833], [12.641, 4.535, 4.405], [7.258, 3.994, 11.795], [13.14, 11.249, 10.351], [5.214, 12.81, 4.152], [2.616, 8.19, 9.234], [9.046, 5.758, 13.904], [11.063, 8.285, 11.784], [1.207, 10.978, 10.532]], "Sb": [[3.689, 12.762, 13.708], [3.595, 6.663, 3.783], [13.066, 12.89, 13.405], [10.226, 0.65, 1.393], [9.187, 14.433, 11.925]], "Te": [[3.199, 2.475, 7.836], [5.706, 9.662, 8.933], [10.195, 11.408, 7.873], [6.134, 11.355, 12.963], [2.953, 6.649, 0.779], [9.796, 5.699, 11.213], [2.233, 10.66, 0.359], [5.52, 4.643, 2.922], [1.872, 13.348, 11.604], [11.405, 0.894, 6.226], [4.425, 10.198, 4.415], [6.34, 6.15, 13.382], [9.839, 8.345, 14.223], [7.999, 7.473, 3.387], [8.637, 13.768, 3.458], [0.475, 10.228, 4.656], [12.513, 9.125, 8.718], [0.855, 1.657, 14.247], [1.864, 12.714, 2.379], [8.555, 1.747, 9.572], [5.108, 2.202, 11.71], [13.08, 10.101, 12.835], [12.587, 1.028, 11.167], [5.164, 6.239, 6.366], [12.96, 5.738, 13.231], [14.165, 8.087, 1.584], [0.367, 3.339, 10.772], [7.556, 2.335, 0.729], [12.192, 7.054, 5.23], [2.653, 9.157, 11.828], [6.713, 10.465, 1.073], [14.44, 7.234, 9.582], [10.818, 10.49, 3.163], [11.613, 4.594, 8.222], [2.064, 10.681, 8.032], [12.526, 14.137, 3.021], [2.296, 4.203, 4.894], [4.215, 0.859, 4.071], [0.82, 5.751, 7.127], [2.532, 5.155, 11.208], [10.725, 2.177, 12.959], [0.347, 4.394, 2.904], [5.772, 13.268, 10.259], [8.363, 2.891, 5.711], [9.085, 10.197, 11.435], [11.085, 4.143, 2.311], [0.129, 0.027, 8.621], [6.157, 4.986, 9.528], [10.291, 12.692, 14.339], [9.009, 7.394, 7.512], [0.988, 0.217, 4.997], [6.473, 13.058, 6.47]]}}, "run_times": ["melt and quench on the learned potential PET-MAD-S 1.6 (with VASP's single points, to correct its pressure), 6 runs (96 to 104 atoms): 6,473 to 7,428 s each on 4 vCPUs (AMD EPYC).", "r²SCAN+rVV10 relaxation in VASP, 6 runs (96 to 104 atoms): 809 to 2,303 s each on 16 vCPUs (AMD EPYC).", "a step, with no result, 4 runs: 64 to 156 s each on 16 vCPUs (AMD EPYC, Intel Xeon).", "r²SCAN+rVV10 elastic constants in VASP, 6 runs (96 to 104 atoms): 805 to 1,385 s each on 16 vCPUs (AMD EPYC, Intel Xeon).", "HSE06 levels in VASP, 4 runs (96 to 104 atoms): 258 to 353 s each on 16 vCPUs (AMD EPYC, Intel Xeon).", "r²SCAN optical spectrum in VASP, 4 runs (96 to 104 atoms): 398 to 767 s each on 16 vCPUs (AMD EPYC, Intel Xeon)."]}